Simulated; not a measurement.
{"formula": "K3CeP2S8", "space_group": "P2_1/c", "property": "surface energy and band edges", "of": {"face": "(1 0 0)", "termination": "P, with 2 S at 0.32 Å beneath it as cut"}, "method": {"name": "r²SCAN+rVV10 on a slab, with HSE06 for the band edges that are marked so", "program": "dft", "known_error": "Magnets with a gap are untested, and on ten faces of other crystals ionisation energies were on average 0.8 eV too low in r²SCAN and 0.4 eV off in HSE06, and up to 1.7 and 1.1 too low."}, "notes": ["Its f electrons can settle in other orbitals than the crystal's, which isn't checked directly. In our tests that moved a metal's surface energy by about 0.1 J/m², and made an oxide's far too high.", "The band edges are the crystal's own, and leave out the face's states in the gap.", "The moments are sizes, for each element's outermost atoms, however deep those lie. Each is within a sphere whose radius is about 0.4 of its atom's shortest bond, so a change in that bond at the face changes the value by that alone.", "The cut parts a slightly buckled plane of atoms, and a face that ends in the whole plane can have very different values.", "The cut breaks 10.1 K–S (3.31 to 3.81 Å), 5.0 Ce–S (3.10 to 3.22 Å), 2.5 Ce–P (3.29 Å) and 2.5 P–S (2.03 Å) bonds per nm², for the two new faces together.", "The slab's atoms weren't shaken in DFT, so any distortion that orders the orbitals at the face may have been missed. In our tests with a U on six faces whose ions have a choice of orbitals, shaking lowered two surface energies, by 12 and 23%.", "The slab is bare and stoichiometric. A learned potential (PET-OMat) chose its cut and starting positions, from which r²SCAN+rVV10 relaxed it, with its middle held. A reconstruction may have been missed.", "The remaining notes are on the crystal's structure and ground state.", "r²SCAN leaves the 4f electron of trivalent Ce at the Fermi level, which can make an insulator a metal. A partly filled 4f shell has several states in r²SCAN, and a calculation can end in one that is up to 0.1 eV per atom above the lowest.", "r²SCAN+rVV10 can choose the wrong magnetic order, or give one to a crystal that really has none."], "caution": "Some of these results are doubtful; see the notes after them.", "structure": {"cell": {"a": 9.058, "b": 16.939, "c": 9.397, "beta": 91.15}, "sites": [["K", "4e", 0.1151, 0.2102, 0.3684], ["K", "4e", 0.2293, 0.026, 0.9827], ["K", "4e", 0.3834, 0.7034, 0.6277], ["Ce", "4e", 0.2763, 0.5137, 0.0323], ["P", "4e", 0.0242, 0.6002, 0.775], ["P", "4e", 0.4906, 0.1051, 0.2508], ["S", "4e", 0.04, 0.02, 0.3146], ["S", "4e", 0.0648, 0.6282, 0.5719], ["S", "4e", 0.165, 0.6589, 0.9105], ["S", "4e", 0.1886, 0.1301, 0.6787], ["S", "4e", 0.2901, 0.622, 0.2805], ["S", "4e", 0.3665, 0.1749, 0.1253], ["S", "4e", 0.454, 0.5154, 0.7448], ["S", "4e", 0.4573, 0.1284, 0.463]], "relaxed_in": "r²SCAN+rVV10", "starting_structure": "a measured one from the Crystallography Open Database", "slab": {"atoms": 168, "thickness_A": 27.2, "surface_cell": {"a": 9.4, "b": 16.94, "gamma": 90.0}}}, "values": {"surface_energy_J_per_m2": 0.58, "ionisation_energy_eV": 4.71, "electron_affinity_eV": 3.78, "ionisation_energy_hse06_eV": 6.08, "electron_affinity_hse06_eV": 2.41, "gap_at_face_eV": 0.77, "filled_surface_states_above_valence_top_eV": 0.15, "tensile_surface_stress_averaged_over_directions_N_per_m": 0.4, "outer_atoms_move_out_from_slab_middle_A": {"P": -0.3}, "moment_within_spheres_of_topmost_atoms_μB": {"Ce": 0.78}, "their_moment_within_spheres_in_the_crystal_μB": {"Ce": 0.98}}, "ground_state": {"method": "r²SCAN+rVV10", "program": "dft", "energy_above_hull_meV_per_atom": 0, "magnetic_order": "ferromagnetic", "kind_of_order_is_decided_in_this_method": false}, "notes_on_the_results": {"notes": ["Those differ slightly, which adds to the error of any difference between the runs, and can by itself fail a check.", "Relaxing moves S atoms by up to 1.1 Å, so the values are of a face that has rearranged, and may no longer end as it was cut.", "The slab was started in the crystal's magnetic order, and no other was tried, but the spins of some Ce atoms near a face turned over.", "Another cut of this face, which the learned potential puts about as low or lower, wasn't calculated to the end or failed a check.", "The remaining notes are on the crystal's structure and ground state.", "The magnetic order is undecided, since the lowest states are too close to rank with confidence.", "Beside the open 4f shell of trivalent Ce, the gap in r²SCAN+rVV10 usually opens at the 4f levels, and one of this size was typically a third of HSE06's in our tests."]}, "run_times": {"this_property": ["The learned potential PET-OMat, first guess at the structure, which DFT may not use (56 atoms): 14 s on 4 vCPUs (Intel Xeon).", "The learned potential PET-OMat, screening and relaxations of candidate slabs, 6 runs: from 9 s (at most 96 atoms) to 9.4 min (at most 200 atoms, 11 faces) on 16 vCPUs (Intel Xeon), summing to 21 min.", "r²SCAN+rVV10 relaxation in a fixed cell (56 atoms, 9 k-points, spin-polarised, cell with vacuum, 6 steps): 54 min on 16 vCPUs (Intel Xeon).", "r²SCAN+rVV10 relaxation in a fixed cell, 4 runs (spin-polarised, cell with vacuum): from 1.7 h (112 atoms, 9 k-points, 4 steps) to 7.5 h (168 atoms, 6 k-points, 10 steps) on 32 vCPUs (Intel Xeon), summing to 15 h.", "r²SCAN+rVV10 single point, 3 runs (spin-polarised, cell with vacuum): from 6.8 min (56 atoms, 4 k-points) to 48 min (112 atoms, 2 k-points) on 16 vCPUs, summing to 1.7 h.", "r²SCAN+rVV10 single point, 6 runs (spin-polarised): from 20 min (56 atoms, 24 k-points) to 2.2 h (112 atoms, 6 k-points, cell with vacuum) on 32 vCPUs (Intel Xeon), summing to 7.2 h.", "r²SCAN+rVV10 relaxation in a fixed cell, with its SCF unconverged (112 atoms, 9 k-points, spin-polarised, cell with vacuum): 64 min on 32 vCPUs (Intel Xeon).", "r²SCAN+rVV10 relaxation in a fixed cell, out of memory (112 atoms, 9 k-points, spin-polarised, cell with vacuum): 4 s on 32 vCPUs (Intel Xeon).", "r²SCAN+rVV10 single point, with its SCF unconverged, 3 runs (112 atoms, spin-polarised, cell with vacuum): from 37 min (6 k-points) to 64 min (12 k-points) on 32 vCPUs (Intel Xeon), summing to 2.3 h.", "r²SCAN+rVV10 single point with band energies, with its SCF unconverged (112 atoms, 12 k-points, bands at 14 k-points, spin-polarised, cell with vacuum): 67 min on 32 vCPUs (Intel Xeon).", "r²SCAN+rVV10 single point with band energies, with its SCF unconverged (56 atoms, 18 k-points, bands at 1 k-point, spin-polarised): 30 min on 16 vCPUs (Intel Xeon).", "r²SCAN+rVV10 single point with band energies, 3 runs (spin-polarised): from 12 min (56 atoms, 18 k-points, bands at 1 k-point) to 3.7 h (112 atoms, 12 k-points, bands at 14 k-points, cell with vacuum) on 32 vCPUs (Intel Xeon), summing to 5.5 h.", "r²SCAN+rVV10 single point with band energies (56 atoms, 6 k-points, bands at 1 k-point, spin-polarised): 13 min on 16 vCPUs (Intel Xeon).", "HSE06 single point with band energies, with its SCF unconverged (56 atoms, 4 k-points, bands at 3 k-points, spin-polarised): 7.9 min on 32 vCPUs (Intel Xeon).", "HSE06 single point with band energies (56 atoms, 4 k-points, bands at 3 k-points, spin-polarised): 47 min on 32 vCPUs (AMD EPYC).", "HSE06 single point, with its SCF unconverged, 2 runs (spin-polarised, cell with vacuum): 9.3 min (56 atoms, 4 k-points) and 47 min (112 atoms, 2 k-points) on 32 vCPUs (Intel Xeon).", "HSE06 single point, 2 runs (spin-polarised, cell with vacuum): 90 min (56 atoms, 4 k-points) and 13 h (112 atoms, 2 k-points) on 32 vCPUs.", "r²SCAN+rVV10 relaxation in a fixed cell, 2 runs (4 k-points, spin-polarised, cell with vacuum): 16 min (224 atoms, 5 steps) and 19 min (168 atoms, 8 steps) on 32 vCPUs (Intel Xeon).", "r²SCAN+rVV10 single point, 3 runs (spin-polarised): from 3.0 min (56 atoms, 42 k-points) to 18 min (168 atoms, 6 k-points, cell with vacuum) on 16 vCPUs (Intel Xeon), summing to 31 min.", "r²SCAN+rVV10 single point (224 atoms, 6 k-points, spin-polarised, cell with vacuum): 16 min on 32 vCPUs (Intel Xeon).", "r²SCAN+rVV10 single point with band energies (224 atoms, 6 k-points, bands at 10 k-points, spin-polarised, cell with vacuum): 25 min on 32 vCPUs (Intel Xeon).", "HSE06 single point, out of memory (168 atoms, 2 k-points, spin-polarised, cell with vacuum): 20 s on 16 vCPUs (Intel Xeon).", "Together these used 1670 vCPU-hours.", "These runs were for 4 cuts of its faces together."]}}